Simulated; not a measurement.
{"formula": "GaCr2O6", "space_group": "P4_2/mnm", "property": "Bader charges", "method": {"name": "r²SCAN+U (U = 1 eV on Cr), with Bader's analysis of the density", "program": "our DFT code", "known_error": "In our tests on over 100 crystals, our DFT code's and VASP's mean charges of an element differed by 0.01 e in the median, and by about 0.3 e at most, in perchlorates, where our DFT code's match a calculation with all the electrons."}, "notes": ["A Bader charge is not an oxidation state: in a salt it's usually smaller, and in an alloy it also counts how the atoms share the space.", "Our own script averages the atoms' charges, and gives any maximum of the density on a bond between two like atoms of a non-metal or metalloid to those atoms.", "Electrons between the atoms, as in an electride, count as an atom's unless the density has a maximum there.", "The remaining notes are on the crystal's structure and ground state.", "r²SCAN+U can choose the wrong magnetic order, or give one to a crystal that really has none."], "caution": "The crystal's structure or ground state is in some doubt; see the notes after the results.", "structure": {"cell": {"a": 4.438, "c": 8.771}, "sites": [["Ga", "2a", 0, 0, 0], ["Cr", "4e", 0, 0, 0.3337], ["O", "4f", 0.3102, 0.3102, 0], ["O", "8j", 0.2985, 0.2985, 0.329]], "relaxed_in": "r²SCAN+U (U = 1 eV on Cr)", "starting_structure": "a calculated one from the Alexandria database"}, "values": {"mean_charges_e": {"Ga": 2.05, "Cr": 2.15, "O": -1.06}, "mean_basin_volumes_Å3": {"Ga": 6.8, "Cr": 6.6, "O": 11.1}}, "ground_state": {"method": "r²SCAN+U", "program": "our DFT code", "energy_above_hull_meV_per_atom": 89, "magnetic_order": "ferromagnetic"}, "notes_on_the_results": {"notes": ["The remaining notes are on the crystal's structure and ground state.", "The crystal comes out as a metal with its U, which suits insulators: a U favours moments, and an order of charges or orbitals that would open a gap can be missed."]}, "run_times": {"this_property": ["Our DFT code, r²SCAN+U single point with Bader charges (18 atoms, 512 k-points, spin-polarised): 17 s on 16 vCPUs (AMD EPYC)."]}}